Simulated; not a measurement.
{"formula": "In5Se8", "space_group": "F-43m", "property": "electric field gradients and quadrupole couplings", "method": {"name": "r²SCAN+rVV10", "program": "dft", "known_error": "In our tests on 74 crystals, none a known magnet or with a U, 83 quadrupole couplings lay typically 10% from the measured ones, but small ones can be far off, and in four salts with nearly degenerate d orbitals Fe's Mössbauer splittings were mostly 1.6 to 3 times too large."}, "notes": ["The gradients are for atoms at rest. Vzz is the tensor's principal value of largest size. A coupling is the size of eQVzz/h, for the isotope's tabulated quadrupole moment Q (Stone, IAEA, INDC(NDS)-0833, 2021). A site's number counts its element's sites in the structure's order.", "Spin–orbit coupling is left out, which can move the gradients at and beside In. In our tests it moved some heavy elements' by next to nothing, and Bi's in Bi₂Se₃ by over half.", "The gradients are those of the magnetic state, whose order, uneven filling of the orbitals or slight distortion can give a site a gradient or an asymmetry that the structure's symmetry forbids. Where it makes a site's atoms differ, the largest is given. An NQR line leaves out the hyperfine field of that order, which would split it."], "caution": "Some of these results are doubtful; see the notes after them.", "structure": {"cell": {"a": 11.156}, "sites": [["In", "4a", 0, 0, 0], ["In", "16e", 0.3845, 0.3845, 0.3845], ["Se", "16e", 0.1346, 0.1346, 0.1346], ["Se", "16e", 0.6261, 0.6261, 0.6261]], "relaxed_in": "r²SCAN+rVV10", "starting_structure": "a calculated one from the Alexandria database"}, "values": {"sites": {"In1": {"Vzz_1e21_V_per_m2": 0.0}, "In2": {"Vzz_1e21_V_per_m2": 1.65, "asymmetry": 0.0, "Vzz_axis": "along ⟨111⟩", "isotope": "115In", "quadrupole_coupling_size_MHz": 30.8, "highest_NQR_line_MHz": 5.13}, "Se1": {"Vzz_1e21_V_per_m2": 15.0, "asymmetry": 0.0}, "Se2": {"Vzz_1e21_V_per_m2": -0.78, "asymmetry": 0.0}}}, "ground_state": {"method": "r²SCAN+rVV10", "program": "dft", "energy_above_hull_meV_per_atom": 62, "magnetic_order": "ferromagnetic", "kind_of_order_is_decided_in_this_method": false}, "notes_on_the_results": {"notes": ["By Löwdin's projections, In2's p orbital along the axis of Vzz holds 0.53 electrons, and the two across it 0.55 each on average. These counts move charge from anions to cations, so they compare only between sites with like neighbours, and to about 0.03 electron. In our tests an imbalance of under 0.2 electron followed the gradient poorly.", "At Se1 and Se2, a coarser mesh of k-points may change the gradient by up to a quarter, or by 0.04 × 10²¹ V/m² where it is small.", "The remaining notes are on the crystal's structure and ground state.", "The magnetic order is undecided, since no order with opposed spins was tried. DFT often gives a metal weak moments that the real one lacks, so this one's may not be real."]}, "run_times": {"this_property": ["r²SCAN+rVV10 single point with electric field gradients, 2 runs (13 atoms, spin-polarised): 41 s (7×7×7 k-mesh) and 63 s (8×8×8 k-mesh) on 16 vCPUs (AMD EPYC).", "r²SCAN+rVV10 single point (13 atoms, 7×7×7 k-mesh, spin-polarised): 60 s on 16 vCPUs (AMD EPYC).", "Together these used 44 vCPU-minutes."]}}